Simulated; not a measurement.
{"material": "amorphous B₀.₉Mg₀.₁O₀.₈₈N₀.₃₈ on Ge", "family": "amorphous insulators on silicon, germanium and other cubic channels", "design": {"channel": "Ge", "host": "B", "guest": "Mg", "share": 0.1, "nitrogen": 0.3}, "what": "one cell of amorphous B₀.₉Mg₀.₁O₀.₈₈N₀.₃₈", "formula": "Mg6B55N23O54", "method": "Quenched from the melt with the learned potential PET-MAD, which also gave the vibrations, and relaxed with its cell in r²SCAN (our DFT code). The gap with vibrations is from one snapshot, so its difference from the gap at rest is noisy. A gap is at Γ. It passes over one filled level for every 20 anions, and up to as many empty ones that are spread over fewer than ten atoms. The optical permittivity is from r²SCAN in VASP.", "check_against_measurements": {"summary": "This method failed its check, against internal photoemission from one group on 12 channels and photoemission from seven groups on silicon. Between channels, a change in the insulator's conduction edge over the channel's valence edge was 0.68 eV off (root mean square), where 0.5 was allowed and predicting no change gives 0.70. A change of insulator was 0.69 eV off for electrons, against 0.64, and 0.87 for holes, against 0.92. Without silica, both were about twice as far off as predicting no change. Against internal photoemission, the conduction edges of insulators other than silica lay 0.5 eV too low on silicon, on average, and 0.5 eV too high on germanium. Barriers for holes were 0.7 eV too high on average, and Al₂O₃'s and HfO₂'s on silicon 0.9 to 2.3 eV too high. Nine of the alloy channels weren't compared, SiGe among them. The channel's gap, which the barrier for electrons subtracts, is unchecked, as are the density, the permittivity and the bonds.", "properties": {}}, "caveats": ["By our own rule, a cell is partly crystallised if its cations' strongest Bragg peak is over half a perfect crystal's. Glassy ones have 0.15 to 0.4 of it, and some lie between.", "The hybrid's gaps of these glasses can miss those of real films by about 2 eV either way. Silica's is 9.9 eV against a measured 8.9 (Afanas'ev and Stesmans, 2000)."], "quench_ps": 13.8, "partly_crystallised": false, "density_g_cm3": 1.843, "optical_permittivity_zz": 2.323, "gap_ev": {"r2scan": 4.691, "hse06": 5.588, "dielectric_dependent_pbe0": 7.885, "dielectric_dependent_pbe0_with_vibrations": 7.582}, "cations": {"B": {"anions_around": 2.927, "median_bond_angstrom": 1.392}, "Mg": {"anions_around": 4.5, "median_bond_angstrom": 2.032}}, "largest_force_left_ev_angstrom": 0.118, "structure_from_learned_potential": {"lattice_angstrom": [[12.251, 0.0, 0.0], [0.0, 12.251, 0.0], [0.0, 0.0, 12.251]], "sites_fractional": [["O", 0.3543, 0.167, 0.9955], ["B", 0.8923, 0.968, 0.8134], ["O", 0.9025, 0.3845, 0.2432], ["B", 0.2644, 0.8692, 0.7473], ["O", 0.7423, 0.4576, 0.8743], ["O", 0.3278, 0.5838, 0.4576], ["O", 0.3413, 0.2858, 0.2441], ["O", 0.9994, 0.553, 0.3634], ["O", 0.5617, 0.818, 0.8191], ["N", 0.8185, 0.2645, 0.8885], ["B", 0.8069, 0.7083, 0.2121], ["O", 0.3343, 0.848, 0.2105], ["B", 0.0038, 0.8903, 0.5024], ["B", 0.3084, 0.2311, 0.4796], ["B", 0.5908, 0.1481, 0.6302], ["B", 0.548, 0.0042, 0.1049], ["N", 0.5515, 0.2425, 0.674], ["B", 0.2011, 0.3863, 0.5128], ["N", 0.663, 0.9475, 0.3763], ["B", 0.1384, 0.0052, 0.4134], ["O", 0.0871, 0.275, 0.9], ["B", 0.4327, 0.0823, 0.4791], ["B", 0.1247, 0.0323, 0.1294], ["O", 0.788, 0.7409, 0.6888], ["B", 0.7386, 0.9352, 0.4699], ["B", 0.5867, 0.9299, 0.2925], ["B", 0.0605, 0.4733, 0.3899], ["N", 0.4355, 0.4181, 0.7172], ["B", 0.8359, 0.6666, 0.0107], ["O", 0.5084, 0.6664, 0.4591], ["B", 0.0022, 0.5497, 0.0135], ["B", 0.8879, 0.4555, 0.1616], ["O", 0.9417, 0.809, 0.4604], ["O", 0.2181, 0.5461, 0.2938], ["O", 0.0731, 0.3716, 0.3391], ["N", 0.572, 0.0231, 0.2177], ["B", 0.4797, 0.5119, 0.6828], ["N", 0.907, 0.0739, 0.8539], ["B", 0.9494, 0.7715, 0.3543], ["B", 0.777, 0.8495, 0.6688], ["O", 0.1818, 0.9491, 0.1751], ["N", 0.8025, 0.5545, 0.6551], ["B", 0.7295, 0.0459, 0.3631], ["O", 0.2978, 0.5273, 0.0034], ["O", 0.815, 0.3668, 0.5594], ["O", 0.5039, 0.276, 0.0511], ["N", 0.3614, 0.834, 0.8026], ["O", 0.3394, 0.0377, 0.2538], ["O", 0.5296, 0.0853, 0.0308], ["O", 0.8616, 0.706, 0.1135], ["B", 0.684, 0.4475, 0.1309], ["B", 0.9302, 0.0462, 0.3955], ["N", 0.271, 0.1795, 0.5713], ["O", 0.746, 0.6803, 0.95], ["B", 0.4772, 0.8573, 0.7675], ["B", 0.7769, 0.3609, 0.878], ["B", 0.6254, 0.633, 0.15], ["O", 0.6053, 0.5276, 0.1241], ["B", 0.6003, 0.1307, 0.2605], ["B", 0.4943, 0.328, 0.6957], ["B", 0.8047, 0.4556, 0.6043], ["O", 0.7035, 0.6666, 0.2197], ["O", 0.6555, 0.3435, 0.1487], ["O", 0.5586, 0.7103, 0.0987], ["B", 0.3237, 0.6277, 0.9682], ["O", 0.9813, 0.5121, 0.1208], ["N", 0.8062, 0.9414, 0.7366], ["N", 0.1487, 0.8693, 0.7818], ["B", 0.4639, 0.1753, 0.0246], ["B", 0.1066, 0.2331, 0.8101], ["O", 0.1583, 0.4874, 0.4686], ["N", 0.0367, 0.2456, 0.192], ["O", 0.0466, 0.7602, 0.305], ["B", 0.0668, 0.8597, 0.8662], ["B", 0.2414, 0.5475, 0.4002], ["O", 0.8513, 0.7464, 0.3052], ["B", 0.4065, 0.6599, 0.4246], ["B", 0.3035, 0.9568, 0.1756], ["N", 0.026, 0.9897, 0.4374], ["N", 0.5288, 0.8289, 0.259], ["O", 0.1434, 0.7079, 0.1177], ["O", 0.1562, 0.3425, 0.6017], ["O", 0.279, 0.3389, 0.4489], ["O", 0.6804, 0.6708, 0.539], ["Mg", 0.803, 0.5925, 0.8158], ["B", 0.1599, 0.7519, 0.0163], ["N", 0.5286, 0.2234, 0.2447], ["B", 0.5479, 0.8148, 0.1434], ["O", 0.339, 0.9874, 0.0688], ["B", 0.9985, 0.1429, 0.2254], ["B", 0.8603, 0.1672, 0.8682], ["N", 0.5279, 0.5997, 0.6476], ["B", 0.2944, 0.0935, 0.3349], ["B", 0.2845, 0.9288, 0.5271], ["Mg", 0.2255, 0.3843, 0.2464], ["O", 0.5556, 0.896, 0.0683], ["B", 0.4745, 0.9826, 0.5895], ["O", 0.7906, 0.4801, 0.1168], ["O", 0.1032, 0.5326, 0.9717], ["B", 0.7345, 0.0002, 0.6624], ["B", 0.5602, 0.2854, 0.1471], ["O", 0.922, 0.6057, 0.9577], ["B", 0.1946, 0.4856, 0.024], ["B", 0.4145, 0.8062, 0.2788], ["B", 0.7557, 0.6527, 0.6199], ["O", 0.6963, 0.1408, 0.316], ["O", 0.0855, 0.8227, 0.9717], ["N", 0.5251, 0.0837, 0.5505], ["O", 0.3667, 0.7338, 0.3486], ["O", 0.1844, 0.4, 0.0913], ["B", 0.0007, 0.331, 0.2589], ["O", 0.961, 0.8821, 0.842], ["Mg", 0.1175, 0.2592, 0.0526], ["O", 0.0222, 0.0505, 0.1615], ["B", 0.4203, 0.2305, 0.2902], ["N", 0.2587, 0.7241, 0.9581], ["O", 0.4902, 0.9314, 0.683], ["O", 0.2086, 0.9196, 0.4397], ["O", 0.4202, 0.6665, 0.9149], ["O", 0.0367, 0.8805, 0.6084], ["Mg", 0.1806, 0.8048, 0.2447], ["N", 0.2446, 0.8954, 0.6311], ["B", 0.1305, 0.8846, 0.6653], ["O", 0.9403, 0.128, 0.3195], ["O", 0.1367, 0.1912, 0.7198], ["N", 0.822, 0.0163, 0.427], ["B", 0.1935, 0.2363, 0.6283], ["O", 0.6869, 0.0984, 0.6683], ["O", 0.1829, 0.1035, 0.0583], ["B", 0.572, 0.6429, 0.5525], ["B", 0.2951, 0.083, 0.0368], ["O", 0.1853, 0.0948, 0.3623], ["N", 0.7214, 0.9084, 0.5802], ["B", 0.3464, 0.7569, 0.887], ["Mg", 0.0635, 0.6179, 0.2292], ["N", 0.3783, 0.1642, 0.3975], ["N", 0.3906, 0.9712, 0.5039], ["Mg", 0.5857, 0.718, 0.9304]]}, "structure_after_r2scan": {"lattice_angstrom": [[11.778, -0.207, -0.392], [-0.207, 13.284, 0.068], [-0.392, 0.068, 11.11]], "sites_fractional": [["O", 0.3511, 0.1531, 0.9738], ["B", 0.9345, 0.0032, 0.8479], ["O", 0.8623, 0.363, 0.2357], ["B", 0.2729, 0.869, 0.7633], ["O", 0.7386, 0.4169, 0.8154], ["O", 0.3557, 0.6043, 0.5064], ["O", 0.3148, 0.2797, 0.2391], ["O", 0.9812, 0.555, 0.335], ["O", 0.5748, 0.7944, 0.7844], ["N", 0.7993, 0.2446, 0.8975], ["B", 0.7996, 0.6946, 0.1983], ["O", 0.3033, 0.8538, 0.2168], ["B", 0.9977, 0.906, 0.4997], ["B", 0.302, 0.2201, 0.4974], ["B", 0.623, 0.1529, 0.6353], ["B", 0.536, 0.993, 0.0693], ["N", 0.619, 0.2566, 0.6459], ["B", 0.2261, 0.3707, 0.5668], ["N", 0.6364, 0.9541, 0.3882], ["B", 0.1263, 0.0154, 0.4045], ["O", 0.0808, 0.2627, 0.9041], ["B", 0.4343, 0.0892, 0.4919], ["B", 0.1096, 0.0499, 0.1282], ["O", 0.8524, 0.7806, 0.7068], ["B", 0.7291, 0.9465, 0.4842], ["B", 0.5661, 0.9337, 0.2824], ["B", 0.9869, 0.4722, 0.3979], ["N", 0.5001, 0.4208, 0.637], ["B", 0.8209, 0.6318, 0.9892], ["O", 0.5243, 0.7042, 0.4999], ["B", 0.9771, 0.5115, 0.9894], ["B", 0.8448, 0.4232, 0.1376], ["O", 0.9456, 0.8191, 0.4598], ["O", 0.2302, 0.524, 0.3537], ["O", 0.0337, 0.3832, 0.3586], ["N", 0.5539, 0.0183, 0.1945], ["B", 0.5454, 0.5106, 0.656], ["N", 0.9572, 0.1137, 0.8551], ["B", 0.9513, 0.7706, 0.3504], ["B", 0.8123, 0.8761, 0.7004], ["O", 0.1545, 0.9612, 0.1693], ["N", 0.864, 0.6072, 0.6409], ["B", 0.7016, 0.0494, 0.3722], ["O", 0.2872, 0.5048, 0.9739], ["O", 0.9473, 0.4672, 0.5174], ["O", 0.5261, 0.2439, 0.0034], ["N", 0.3722, 0.8198, 0.8115], ["O", 0.3308, 0.0305, 0.2638], ["O", 0.5249, 0.065, 0.9806], ["O", 0.8568, 0.6749, 0.0977], ["B", 0.6276, 0.4577, 0.118], ["B", 0.9133, 0.0557, 0.3929], ["N", 0.2732, 0.1654, 0.5955], ["O", 0.7211, 0.6379, 0.9248], ["B", 0.487, 0.8517, 0.7702], ["B", 0.7621, 0.3288, 0.8471], ["B", 0.5982, 0.6414, 0.1278], ["O", 0.5652, 0.544, 0.1014], ["B", 0.5701, 0.1199, 0.2415], ["B", 0.5574, 0.3348, 0.6393], ["B", 0.906, 0.5402, 0.5742], ["O", 0.6888, 0.6638, 0.2056], ["O", 0.5718, 0.3714, 0.1463], ["O", 0.5347, 0.7182, 0.0754], ["B", 0.3103, 0.5962, 0.9311], ["O", 0.9395, 0.447, 0.0748], ["N", 0.8374, 0.9629, 0.7802], ["N", 0.1585, 0.8768, 0.8055], ["B", 0.4687, 0.1524, 0.9843], ["B", 0.0644, 0.1834, 0.835], ["O", 0.2307, 0.4734, 0.5613], ["N", 0.0275, 0.2558, 0.2029], ["O", 0.0527, 0.7519, 0.3088], ["B", 0.0919, 0.8751, 0.9055], ["B", 0.2717, 0.5338, 0.4697], ["O", 0.8472, 0.7461, 0.2942], ["B", 0.4168, 0.6805, 0.455], ["B", 0.2834, 0.9585, 0.1779], ["N", 0.0104, 0.9956, 0.4233], ["N", 0.5107, 0.8365, 0.2431], ["O", 0.1632, 0.6746, 0.1238], ["O", 0.1819, 0.3177, 0.6582], ["O", 0.2708, 0.3207, 0.4694], ["O", 0.7139, 0.7165, 0.561], ["Mg", 0.7695, 0.5552, 0.7852], ["B", 0.1729, 0.7185, 0.0155], ["N", 0.4982, 0.2061, 0.2153], ["B", 0.5312, 0.8171, 0.1183], ["O", 0.3201, 0.9882, 0.0602], ["B", 0.9848, 0.159, 0.2255], ["B", 0.8742, 0.1784, 0.8751], ["N", 0.6017, 0.599, 0.6796], ["B", 0.286, 0.0947, 0.3364], ["B", 0.284, 0.9438, 0.5317], ["Mg", 0.212, 0.3793, 0.2934], ["O", 0.5471, 0.8931, 0.0372], ["B", 0.4822, 0.9964, 0.615], ["O", 0.7424, 0.4646, 0.1033], ["O", 0.0863, 0.5141, 0.9583], ["B", 0.7568, 0.0105, 0.6923], ["B", 0.5314, 0.2769, 0.1199], ["O", 0.9021, 0.5778, 0.9307], ["B", 0.1826, 0.4754, 0.0206], ["B", 0.3965, 0.8092, 0.2791], ["B", 0.8126, 0.7049, 0.6305], ["O", 0.6609, 0.1356, 0.3234], ["O", 0.1115, 0.8086, 0.0027], ["N", 0.5343, 0.091, 0.5742], ["O", 0.3666, 0.7372, 0.3615], ["O", 0.1792, 0.4133, 0.1148], ["B", 0.9738, 0.3308, 0.2638], ["O", 0.0069, 0.9406, 0.915], ["Mg", 0.1337, 0.2713, 0.0677], ["O", 0.0055, 0.075, 0.1547], ["B", 0.4004, 0.2255, 0.2816], ["N", 0.2492, 0.6885, 0.9299], ["O", 0.4961, 0.9478, 0.7199], ["O", 0.1987, 0.9398, 0.4385], ["O", 0.4061, 0.6342, 0.8684], ["O", 0.0301, 0.9113, 0.6205], ["Mg", 0.1326, 0.8161, 0.1869], ["N", 0.2474, 0.9056, 0.6423], ["B", 0.132, 0.9042, 0.6805], ["O", 0.9177, 0.1389, 0.3204], ["O", 0.1273, 0.1559, 0.7421], ["N", 0.806, 0.0251, 0.4344], ["B", 0.1968, 0.2117, 0.6676], ["O", 0.7165, 0.1033, 0.6915], ["O", 0.1817, 0.1154, 0.066], ["B", 0.6099, 0.674, 0.5815], ["B", 0.2868, 0.0824, 0.0296], ["O", 0.1721, 0.1014, 0.3534], ["N", 0.7364, 0.9238, 0.61], ["B", 0.3439, 0.7276, 0.8667], ["Mg", 0.1161, 0.6156, 0.2742], ["N", 0.3724, 0.1643, 0.4043], ["N", 0.395, 0.9846, 0.515], ["Mg", 0.5713, 0.667, 0.8552]]}, "run_times": ["r²SCAN and HSE06 on the channel's crystal in our DFT code (8 atoms): 44 s on 16 vCPUs (Intel Xeon).", "melt, quench and vibrations of the glass with PET-MAD, 6 runs (138 atoms): 2,849 to 3,872 s each on 4 vCPUs (AMD EPYC).", "r²SCAN relaxation of the glass in our DFT code, 6 runs (138 atoms): 164 to 1,319 s each on 16 vCPUs (AMD EPYC, Intel Xeon).", "levels of the glass in our DFT code, once with HSE06 and twice with dielectric-dependent PBE0, 6 runs (138 atoms): 234 to 450 s each on 16 vCPUs (AMD EPYC).", "melt and quench of the insulator on the channel with PET-MAD, 10 runs (276 atoms): 718 to 1,959 s each on 16 vCPUs (AMD EPYC, Intel Xeon).", "r²SCAN relaxation of the stack in our DFT code, 10 runs (276 atoms): 259 to 540 s each on 16 vCPUs (AMD EPYC, Intel Xeon)."]}